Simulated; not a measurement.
{"material": "amorphous SiO₂/largely crystalline HfO₂ with an oxide layer of 75% Ge and 25% Pr", "family": "dipole layers between amorphous silica and largely crystalline hafnia", "design": {"dopant": "Ge", "codopant": "Pr", "share": 25}, "added_cations_1e14_per_cm2": {"Ge": 5.44, "Pr": 1.81}, "method": "Learned potentials made this structure. NEP89 quenched the two films, and PET-MAD relaxed them, and then, with every mass set to 25 u, melted the middle of the stack at 5000 K, held it at 3200 K for 4.5 ps, cooled it to 1400 K in 9 ps and then to 100 K, and relaxed it. r²SCAN in our DFT code at 500 eV (PAW, Γ point, dipole correction) then relaxed it for up to 12 steps, towards 0.12 eV/Å. Atoms tagged 0 stayed where the potentials put them, and those tagged 2 moved as one body. The undoped stacks' and crystalline oxides' values were calculated beforehand in our DFT code, with the same PAW files. A threshold shift is the vacuum step of a blank, which is the same stack with a layer of HfO₂, less this stack's. The learned potential is poor for open 4f shells, so it melted La in place of Pr, and only the DFT relaxation tells the two apart. There Pr is trivalent, with its 4f electrons held in the core, so their levels are left out of the gap.", "check_against_measurements": "This method missed its check: for six elements, differences between mean shifts were 0.32 V off, where 0.25 was allowed and predicting no change gives 0.44. That supports a large change's direction, and not its size. The other quantities are unchecked. No measured shift was compared for Ge. No measured shift was compared for Pr.", "limits": "There is no silicon channel, gate metal or fixed charge, and the layer was put at the interface by hand. The potentials have no explicit long-range electrostatics. PET-MAD's energies favour large dipoles more than r²SCAN's do, so it probably exaggerates differences between layers. The slab's free faces can set its gap. The melt's height is fixed by an assumed volume for each oxide, which the added thickness mostly repeats.", "note": "This is one small glass. Its step scatters from glass to glass by 0.6 to 1.2 V, depending on the layer, so only the mean of many is a prediction. A state's shares are as our DFT code divides it among the atoms, and another division would give other shares.", "caution": "Some of these results are doubtful; see the notes after them.", "zero_of_the_shifts": "The blank only adds HfO₂ to HfO₂, which should shift nothing, yet its vacuum step lies 0.26 ± 0.05 V from that of the stack with no layer, for an unknown cause. So the zero of these shifts is unsure by about that much, and those from the blank were mostly more negative than the measured ones. This layer's mean shift is negative from the blank and positive from the stack with no layer, so the calculation doesn't show which way it moves a threshold.", "threshold_shift_of_all_cells_V": {"mean": -0.194, "standard_error": 0.071, "cells": 126, "mean_from_the_stack_with_no_layer": 0.079}, "r2SCAN": {"vacuum_step_hafnia_less_silica_eV": -1.396, "slab_gap_eV": 4.251, "highest_filled_state_shares": {"O": 0.95, "Si": 0.03, "Hf": 0.01, "Ge": 0.01, "Pr": 0.01}, "lowest_empty_state_shares": {"O": 0.63, "Si": 0.06, "Hf": 0.06, "Ge": 0.22, "Pr": 0.02}, "threshold_shift_V": -0.026, "largest_force_left_eV_per_angstrom": 0.239, "dopants": {"Ge": {"effective_coordination_number": 4.12, "oxygen_bond_angstrom": 1.77, "share_of_its_oxygens_on_Si": 0.65, "share_of_its_oxygens_on_Hf": 0.22}, "Pr": {"effective_coordination_number": 5.48, "oxygen_bond_angstrom": 2.417, "share_of_its_oxygens_on_Si": 0.54, "share_of_its_oxygens_on_Hf": 0.54}}, "Si_O_Si_bridges": 38, "oxygens_on_one_Si": 20, "O_O_bonds": 0}, "structure_from_the_learned_potentials": {"cell_angstrom": [10.5, 10.5, 29.0], "elements": "O O Si O O O O O O Si Si O Si Si Si O O O Si O O O Si O O O Si Si O O Si O O O Si O Si O O Si O O O O O Si O Si O Si Si O O Si Si Si O O O O O Si O O O O Si Si O O O O Hf Hf O Hf O O Hf O Hf O O Hf Hf O Hf O Hf O O O O O O Hf O O O O O Hf O Hf O O Hf Hf O O Hf O O O O O O O O O Hf O O O O Hf O O Hf Hf Hf O O Hf O Hf Hf O O O O O Hf O O O Ge O Ge O O O O Pr O Ge Ge O Ge O Pr O O O O O Ge", "tags": "10000100011111010100010000011110100100011101110110011100100100010010101011121212111122212122221111112211112121212221212212112212111122222222112211111111111111111111111", "positions_angstrom": [[5.498, 4.274, 10.247], [2.27, 1.735, 8.43], [4.449, 5.534, 6.232], [8.019, 7.15, 5.24], [8.524, 3.012, 6.464], [0.352, 7.513, 10.545], [5.318, 6.712, 5.492], [0.569, 9.319, 8.68], [6.514, 10.289, 7.73], [1.857, 1.981, 10.06], [2.9, 6.572, 11.704], [5.59, 8.722, 9.578], [10.494, 2.848, 13.957], [0.686, 0.259, 12.153], [6.81, 8.898, 8.548], [6.607, 10.099, 12.81], [5.598, 1.404, 5.867], [8.308, 9.032, 9.171], [6.651, 0.181, 6.132], [6.735, 7.722, 7.438], [9.37, 0.597, 7.883], [0.194, 1.46, 13.114], [8.494, 4.187, 7.577], [1.124, 5.967, 8.355], [9.398, 8.479, 6.931], [2.342, 7.92, 7.209], [1.857, 1.486, 6.842], [9.669, 3.6, 10.184], [10.083, 5.122, 10.528], [1.833, 7.156, 12.748], [7.76, 4.405, 14.046], [7.057, 4.287, 8.277], [4.594, 0.821, 13.745], [2.818, 5.676, 6.138], [5.484, 4.293, 8.622], [3.389, 3.024, 13.927], [4.62, 2.615, 6.365], [8.17, 0.663, 5.695], [8.886, 5.684, 7.161], [4.118, 9.19, 10.092], [1.5, 9.6, 12.996], [3.626, 5.326, 12.554], [1.88, 10.378, 6.61], [3.58, 7.834, 10.881], [4.801, 5.81, 18.193], [0.762, 6.076, 9.944], [4.791, 5.529, 7.828], [3.486, 1.548, 14.719], [4.436, 10.349, 11.204], [1.972, 9.331, 7.844], [1.638, 6.504, 6.889], [8.267, 3.13, 10.817], [7.048, 0.141, 15.791], [9.09, 7.235, 14.784], [9.27, 1.555, 6.56], [6.573, 7.714, 5.818], [2.174, 5.62, 10.599], [0.367, 1.914, 6.283], [4.869, 4.063, 5.633], [8.994, 3.417, 13.694], [4.868, 2.918, 7.966], [9.285, 6.987, 6.278], [3.149, 9.836, 8.836], [5.931, 1.961, 11.751], [9.59, 3.572, 8.605], [6.321, 9.27, 5.345], [5.349, 0.58, 12.329], [9.541, 9.507, 8.187], [2.878, 2.922, 10.979], [3.066, 2.214, 6.045], [0.398, 2.605, 10.411], [0.346, 6.641, 5.887], [4.958, 4.415, 19.678], [8.556, 4.31, 19.551], [10.143, 0.396, 20.106], [3.166, 0.751, 22.223], [6.716, 0.534, 20.108], [8.416, 9.843, 21.744], [4.916, 9.704, 19.617], [6.665, 7.438, 23.757], [10.462, 2.117, 17.501], [4.937, 8.392, 17.848], [10.19, 5.693, 20.037], [6.737, 1.872, 18.482], [10.166, 5.999, 22.234], [3.162, 4.625, 23.708], [8.419, 3.334, 23.331], [3.139, 5.767, 20.087], [4.917, 8.586, 23.328], [6.208, 6.664, 16.279], [1.417, 7.115, 21.942], [4.914, 1.869, 21.937], [4.916, 7.117, 21.939], [3.164, 9.875, 23.691], [10.098, 8.422, 19.675], [8.454, 9.666, 19.686], [1.019, 3.914, 13.197], [8.281, 8.452, 17.764], [5.165, 3.205, 17.998], [5.001, 0.639, 18.214], [10.164, 7.437, 23.757], [3.166, 5.998, 22.234], [3.151, 0.527, 20.017], [1.458, 4.365, 19.561], [5.08, 8.815, 14.765], [10.298, 3.192, 19.431], [6.665, 6.001, 22.231], [3.252, 1.841, 18.244], [10.17, 2.184, 23.751], [8.28, 0.448, 18.071], [8.416, 8.589, 23.329], [1.396, 5.856, 18.143], [8.421, 4.593, 21.751], [1.42, 1.869, 21.932], [1.411, 9.84, 21.744], [6.768, 3.242, 19.936], [6.668, 9.881, 23.7], [3.177, 8.538, 19.771], [4.921, 9.842, 21.745], [10.171, 4.627, 23.708], [1.348, 9.782, 19.559], [3.166, 2.181, 23.757], [6.625, 5.766, 20.052], [3.269, 7.146, 16.204], [4.912, 4.591, 21.752], [4.915, 3.334, 23.332], [8.406, 2.968, 17.901], [6.666, 4.628, 23.702], [3.042, 7.072, 18.418], [6.678, 6.965, 18.377], [10.186, 7.018, 18.228], [3.244, 3.223, 19.754], [8.414, 7.118, 21.94], [10.168, 0.75, 22.224], [6.666, 2.187, 23.753], [1.416, 8.584, 23.329], [6.666, 0.752, 22.226], [3.168, 7.435, 23.76], [10.165, 9.879, 23.699], [8.417, 1.868, 21.938], [8.417, 5.863, 18.183], [1.686, 3.199, 17.765], [1.419, 3.333, 23.33], [1.416, 4.589, 21.749], [10.036, 10.354, 16.202], [1.707, 0.612, 10.92], [6.639, 3.495, 11.344], [6.826, 4.559, 12.697], [0.463, 8.243, 12.169], [0.102, 2.656, 15.572], [1.458, 0.71, 18.063], [2.312, 0.533, 15.038], [6.654, 8.49, 19.752], [4.806, 4.377, 15.95], [10.012, 7.207, 16.117], [8.442, 9.852, 16.613], [2.652, 3.81, 12.511], [1.409, 8.403, 17.915], [6.634, 9.575, 14.455], [7.989, 8.496, 14.992], [1.383, 9.043, 15.379], [3.944, 2.116, 16.169], [6.784, 3.896, 15.211], [10.021, 9.745, 11.644], [8.36, 5.882, 14.381], [10.052, 7.818, 13.643], [4.888, 7.783, 16.147]]}, "structure_after_r2SCAN": {"cell_angstrom": [10.5, 10.5, 29.0], "elements": "O O Si O O O O O O Si Si O Si Si Si O O O Si O O O Si O O O Si Si O O Si O O O Si O Si O O Si O O O O O Si O Si O Si Si O O Si Si Si O O O O O Si O O O O Si Si O O O O Hf Hf O Hf O O Hf O Hf O O Hf Hf O Hf O Hf O O O O O O Hf O O O O O Hf O Hf O O Hf Hf O O Hf O O O O O O O O O Hf O O O O Hf O O Hf Hf Hf O O Hf O Hf Hf O O O O O Hf O O O Ge O Ge O O O O Pr O Ge Ge O Ge O Pr O O O O O Ge", "tags": "10000100011111010100010000011110100100011101110110011100100100010010101011121212111122212122221111112211112121212221212212112212111122222222112211111111111111111111111", "positions_angstrom": [[5.524, 4.393, 10.248], [2.27, 1.735, 8.43], [4.449, 5.534, 6.232], [8.019, 7.15, 5.24], [8.524, 3.012, 6.464], [0.571, 7.578, 10.356], [5.318, 6.712, 5.492], [0.569, 9.319, 8.68], [6.514, 10.289, 7.73], [1.882, 2.03, 10.011], [2.898, 6.634, 11.743], [5.588, 8.702, 9.566], [10.663, 2.796, 13.813], [0.623, 0.265, 11.949], [6.81, 8.898, 8.548], [6.912, 10.084, 12.244], [5.598, 1.404, 5.867], [8.308, 9.023, 9.161], [6.651, 0.181, 6.132], [6.735, 7.722, 7.438], [9.37, 0.597, 7.883], [0.244, 1.442, 12.944], [8.494, 4.187, 7.577], [1.124, 5.967, 8.355], [9.398, 8.479, 6.931], [2.342, 7.92, 7.209], [1.857, 1.486, 6.842], [9.708, 3.672, 10.18], [10.093, 5.202, 10.498], [1.834, 7.219, 12.786], [7.922, 4.213, 14.03], [7.057, 4.287, 8.277], [5.225, 0.949, 13.528], [2.818, 5.676, 6.138], [5.484, 4.293, 8.622], [3.76, 2.993, 13.486], [4.62, 2.615, 6.365], [8.17, 0.663, 5.695], [8.886, 5.684, 7.161], [4.113, 9.182, 10.062], [1.358, 9.539, 12.751], [3.714, 5.415, 12.536], [1.88, 10.378, 6.61], [3.563, 7.844, 10.857], [5.159, 5.842, 17.6], [0.824, 6.068, 9.926], [4.791, 5.529, 7.828], [3.875, 1.53, 14.285], [4.429, 10.345, 11.158], [1.972, 9.331, 7.844], [1.638, 6.504, 6.889], [8.319, 3.268, 10.849], [7.484, 0.177, 15.182], [9.264, 7.08, 14.308], [9.27, 1.555, 6.56], [6.573, 7.714, 5.818], [2.178, 5.584, 10.688], [0.367, 1.914, 6.283], [4.869, 4.063, 5.633], [9.163, 3.34, 13.521], [4.868, 2.918, 7.966], [9.285, 6.987, 6.278], [3.149, 9.836, 8.836], [6.032, 1.903, 11.187], [9.59, 3.572, 8.605], [6.321, 9.27, 5.345], [5.611, 0.58, 11.986], [9.541, 9.507, 8.187], [2.974, 2.975, 10.792], [3.066, 2.214, 6.045], [0.452, 2.698, 10.411], [0.346, 6.641, 5.887], [5.33, 4.481, 19.098], [8.907, 4.435, 19.003], [10.545, 0.565, 19.417], [3.575, 0.877, 21.614], [7.162, 0.652, 19.46], [8.825, 9.969, 21.135], [5.325, 9.774, 19.006], [7.074, 7.564, 23.148], [10.763, 2.076, 17.335], [5.308, 8.44, 17.238], [10.582, 5.844, 19.433], [7.107, 1.991, 17.839], [10.574, 6.124, 21.625], [3.571, 4.75, 23.098], [8.828, 3.46, 22.721], [3.52, 5.876, 19.506], [5.326, 8.712, 22.719], [6.547, 6.649, 15.712], [1.826, 7.241, 21.332], [5.323, 1.995, 21.328], [5.325, 7.243, 21.33], [3.573, 10.001, 23.082], [10.488, 8.543, 19.048], [8.839, 9.773, 19.05], [1.229, 3.862, 13.123], [8.646, 8.506, 17.188], [5.442, 3.228, 17.481], [5.404, 0.678, 17.609], [10.573, 7.563, 23.148], [3.575, 6.124, 21.625], [3.57, 0.606, 19.453], [1.847, 4.461, 19.014], [5.442, 8.808, 14.184], [10.658, 3.321, 19.07], [7.074, 6.127, 21.622], [3.624, 1.909, 17.765], [10.579, 2.31, 23.141], [8.786, 0.539, 17.39], [8.825, 8.714, 22.72], [1.794, 5.895, 17.533], [8.83, 4.719, 21.142], [1.829, 1.994, 21.323], [1.82, 9.966, 21.134], [7.114, 3.339, 19.333], [7.077, 10.006, 23.091], [3.59, 8.619, 19.171], [5.33, 9.967, 21.136], [10.58, 4.753, 23.099], [1.764, 9.808, 18.964], [3.575, 2.307, 23.148], [7.031, 5.863, 19.448], [3.655, 7.113, 15.625], [5.32, 4.717, 21.142], [5.324, 3.46, 22.723], [8.832, 3.043, 17.475], [7.075, 4.753, 23.093], [3.442, 7.112, 17.846], [7.077, 7.031, 17.765], [10.583, 7.075, 17.627], [3.627, 3.324, 19.279], [8.823, 7.243, 21.331], [10.577, 0.875, 21.615], [7.075, 2.313, 23.144], [1.825, 8.71, 22.719], [7.075, 0.878, 21.616], [3.577, 7.561, 23.151], [10.574, 10.004, 23.09], [8.826, 1.994, 21.328], [8.81, 5.936, 17.579], [2.007, 3.192, 17.388], [1.828, 3.459, 22.721], [1.825, 4.715, 21.14], [10.484, 10.083, 15.519], [1.724, 0.642, 10.815], [6.658, 3.519, 11.283], [6.752, 4.309, 12.834], [0.355, 8.257, 11.94], [0.312, 2.55, 15.393], [1.895, 0.674, 17.49], [2.8, 0.4, 14.39], [7.045, 8.581, 19.141], [5.02, 4.399, 15.41], [10.407, 7.199, 15.461], [8.873, 9.848, 15.969], [2.789, 3.873, 12.306], [1.819, 8.407, 17.352], [6.999, 9.587, 13.898], [8.291, 8.457, 14.501], [1.875, 8.898, 14.92], [4.133, 2.176, 15.737], [7.072, 3.617, 15.248], [9.939, 9.797, 11.405], [8.476, 5.692, 14.342], [9.696, 7.275, 12.776], [5.263, 7.784, 15.562]]}, "notes_on_the_results": {"known_limit": "Where our DFT code holds a lanthanide's 4f shell in the core, it uses pslibrary's PAW files with an added f projector. That projector was set by agreement with VASP, so a repeat in VASP isn't wholly independent. "}, "run_times": ["melt and quench of 2 cells with the learned potential PET-MAD, 64 runs (167 atoms): 2,354 to 7,652 s each on 4 vCPUs (AMD EPYC, Intel Xeon).", "r²SCAN relaxation in our DFT code, 128 runs (167 atoms): 115 to 1,089 s each on 16 vCPUs (AMD EPYC, Intel Xeon).", "HSE06 single point in our DFT code, 4 runs (167 atoms): 449 to 905 s each on 16 vCPUs (AMD EPYC, Intel Xeon)."]}